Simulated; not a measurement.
{"formula": "CaMg9Pd3", "space_group": "C2/m", "property": "optical response and colour of a metal", "method": {"name": "r²SCAN", "program": "dft", "known_error": "In our tests on 21 metals, its reflectance near 633 nm missed the measured one by 4 percentage points in the median, but by 19 to 28 in copper, TiN and AuAl₂, and in an earlier test by 38 in VN."}, "notes": ["The spectrum is that of independent particles, without local fields or spin–orbit coupling. The free electrons' damping isn't calculated, but taken as 0.1 eV. The transitions between bands are smeared by 0.1 eV, and their lifetimes, which would smooth peaks and dips, are left out.", "A reflectance is a flat surface's at normal incidence, and the colour is that of its mirror reflection in daylight. They and ε are means over polarisations. The film is free-standing and has that mean ε, and the sunlight is AM1.5G. The sphere is far smaller than the wavelength, and a value for a range is a mean over photon energy.", "The lowest plasmon is taken as the first energy at which ε₁ rises through zero with an ε₂ under 2, or under 5 if that zero is sharp. The strongest peak of energy loss can lie far higher. Over 8 eV ε₁ often grazes zero, so the plasmon can be many eV wide, and another zero could have counted. Its energy hasn't been tested against measurement."], "structure": {"cell": {"a": 5.642, "b": 13.855, "c": 7.3, "beta": 112.48}, "sites": [["Ca", "2a", 0, 0, 0], ["Mg", "2c", 0, 0, 0.5], ["Mg", "8j", 0.0939, 0.3866, 0.2143], ["Mg", "8j", 0.1688, 0.1765, 0.327], ["Pd", "2d", 0, 0.5, 0.5], ["Pd", "4e", 0.25, 0.25, 0]], "relaxed_in": "r²SCAN", "starting_structure": "a calculated one from the Alexandria database"}, "values": {"unscreened_plasma_energy_of_free_electrons_eV": 4.97, "least_unscreened_plasma_energy_over_polarisations_eV": 4.21, "polarisation_of_plasmon_and_onset": "in the direction in which the crystal conducts best", "lowest_plasmon_eV": 10.25, "interband_onset_eV": null, "reflectance_percent": {"450 nm": 63, "550 nm": 78, "633 nm": 82, "650 nm": 82}, "permittivity_at_633_nm": {"ε1": -16, "ε2": 8.3}, "interband_ε2": {"0.5 eV": 137, "0.75 eV": 61, "1 eV": 38, "1.25 eV": 22, "1.5 eV": 14, "2 eV": 7.5, "3 eV": 5.5, "5 eV": 2.8}, "plasmonic_quality_−ε1/ε2_at_633_nm": 2.0, "colour_CIELAB": {"L*": 91, "a*": -2, "b*": 11, "C*": 12}, "sunlight_absorbed_by_an_opaque_piece_percent": 21, "daylight_through_a_10_nm_film_percent": 41, "width_of_hyperbolic_range_eV": 0.0, "absorption_of_a_small_sphere_in_water_um2_per_um3": {"400 to 700 nm": 29, "700 to 1350 nm": 2.4}, "mean_interband_ε2_from_800_to_2500_nm": 46}, "ground_state": {"method": "r²SCAN", "program": "dft", "energy_above_hull_meV_per_atom": 38, "magnetic_order": "none"}, "notes_on_the_results": {"notes": ["The free electrons' plasma energy is 4.97 eV (5.6 perpendicular to the ab plane, 5.0 along b and 4.2 along a). The plasmon is given for light polarised in the direction in which the crystal conducts best. With the transitions between bands, the lowest plasmon lies at 10.25 eV, where that polarisation's ε₁ rises through zero and ε₂, with the free electrons' part, is 0.84.", "Up to 8 eV, the mean ε₂ of the transitions between bands has a local peak of 6.1 at 3.5 eV. For light polarised in the direction in which the crystal conducts best, the ε₂ of the transitions between bands is already over 1 at 0.3 eV, the lowest energy that is looked at, so no onset is given. A clear window, in which it stays under 1 just above the plasmon, is looked for only where the plasmon lies under 5 eV.", "At 633 nm, by axis, ε is −17 + 6.2i nearly perpendicular to the ab plane, −16 + 6.1i along b and −15 + 12i at 10° from a. Depending on the polarisation, the reflectance runs from 75 to 86%, a contrast of 11 points.", "The absorption of a small sphere of it in water has no strong, clear peak between 0.5 and 5 eV, but rises to 177 μm² per μm³ by 5 eV. The sphere's plasmon needs ε₁ near −3.5 and a small ε₂."]}, "run_times": {"this_property": ["r²SCAN single point with independent-particle optics (13 atoms, 240 k-points, 175 bands, k·p interpolation between the k-points): 69 s on 16 vCPUs (AMD EPYC)."]}}